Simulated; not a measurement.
{"formula": "Ba3Rh2O7", "space_group": "I4/mmm", "property": "magnetic ordering temperature, exchange couplings and magnons", "method": {"name": "r²SCAN linear response, with a classical Monte Carlo", "program": "The DFT code and UppASD 6.0.2"}, "notes": ["These values belong to the calculated collinear order, which may well not be the real one, and another order would have others.", "The spins are turned slightly, with all the electrons free to relax, and the energy is mapped on E = −Σ J e·e over pairs of unit vectors, so a positive J favours parallel spins.", "The Curie–Weiss temperature is much rougher than an ordering temperature, and can have the wrong sign where couplings compete.", "A coupling's neighbours are the number of such pairs that an atom of its first site has, on average.", "An element's sites are numbered as they come in the structure.", "The remaining notes are on the crystal's structure and ground state.", "Without a U, r²SCAN can turn an insulating oxide or halide with moments into a metal.", "r²SCAN can give a metal moments that are too large, or that the real one lacks, and can choose the wrong order."], "caution": "Some of these results are doubtful; see the notes after them.", "values": {"neel_temperature_K": 151, "mean_field_temperature_K": 391, "curie_weiss_temperature_K": 391, "model_keeps_the_order": true, "magnon_bandwidth_meV": null, "mean_spins_with_what_they_induce_μB": {"Rh": 1.08}, "chief_couplings": [{"pair": "Rh–Rh", "distance_Å": 4.0, "neighbours": 4, "spins": "parallel", "J_meV": 31.5}, {"pair": "Rh–Rh", "distance_Å": 4.13, "neighbours": 1, "spins": "opposed", "J_meV": 21.5}, {"pair": "Rh–Rh", "distance_Å": 5.66, "neighbours": 4, "spins": "parallel", "J_meV": -8.4}, {"pair": "Rh–Rh", "distance_Å": 5.75, "neighbours": 4, "spins": "opposed", "J_meV": -9.1}, {"pair": "Rh–Rh", "distance_Å": 7.01, "neighbours": 4, "spins": "opposed", "J_meV": 2.4}, {"pair": "Rh–Rh", "distance_Å": 7.17, "neighbours": 4, "spins": "opposed", "J_meV": 0.09}, {"pair": "Rh–Rh", "distance_Å": 8.01, "neighbours": 4, "spins": "parallel", "J_meV": 4.7}]}, "structure": {"cell": {"a": 4.005, "c": 21.423}, "sites": [["Ba", "2a", 0, 0, 0], ["Ba", "4e", 0, 0, 0.1836], ["Rh", "4e", 0, 0, 0.4036], ["O", "2b", 0, 0, 0.5], ["O", "4e", 0, 0, 0.3098], ["O", "8g", 0, 0.5, 0.0959]], "relaxed_in": "r²SCAN", "starting_structure": "a calculated one from the Alexandria database"}, "ground_state": {"method": "r²SCAN", "program": "dft", "energy_above_hull_meV_per_atom": 50, "magnetic_order": "antiferromagnetic", "kind_of_order_is_decided_in_this_method": false}, "notes_on_the_results": {"notes": ["An oxide or a halide without a gap is often a false metal, whose couplings can be far from the real crystal's.", "In this calculation it is a metal. The moment on O3 (0.17 μB) counts as induced, and not as a spin. Induced moments are by Hirshfeld's partitioning.", "All of one atom's couplings add up to: Rh +101 meV. In such a sum each counts as positive where it favours this order. The model fades them out between 12 and 24 Å, and each sum is of the faded ones, though the chief couplings are given whole. In the model, parallel spins lie 0.13 meV per spin below this order, with the structure held.", "Cooled in UppASD, the model ends in another collinear order, 0.17 meV per spin below this order. That gain is only 0.3% of the cooled state's energy. In that state the Rh–Rh pairs at 7.17 Å that are opposed in this order have a mean cosine of +1.00, and the Rh–Rh pairs at 9.13 Å that are opposed in this order have a mean cosine of +1.00. It differs only in how its layers are stacked, so it counts as the same. But the DFT code, with all the couplings that its k-mesh gives and none faded out, warned that the order is unstable. So it is doubtful that the order holds, though the model keeps it.", "In one direction its order has next to no stiffness, since its layers or chains are hardly coupled or since couplings cancel, and a lone layer or chain of such spins never quite orders. So the Monte Carlo's figure is only an estimate: the temperature at which the order spreads across the finite sample that was simulated, or across one of its layers. Whether and where the real crystal orders would depend on its anisotropy and on quantum fluctuations, which are left out. Couplings that oppose this order cancel 47% of those that favour it. The Monte Carlo's figure is sensitive to errors in that share.", "Since this order isn't stable in the model, it has no magnons.", "The response is on a k-mesh of 576 points, with a smearing of 0.1 eV.", "Moments this small change their size as they turn, which the model leaves out, so the temperatures may be wrong by a factor of two or more.", "A metal's distant couplings converge slowly. In our test on 142 metals of up to 16 atoms, by the force theorem, a k-mesh 1.5 times as fine, with the couplings faded out by 36 Å, changed the mean-field temperature by a median 1%. It changed those stiffnesses and magnon speeds that we would give as values by a median 3%, and one in ten by over 14%, and it reversed the order's stability against small turns in 9 of the metals.", "The remaining notes are on the crystal's structure and ground state.", "The magnetic order is undecided, since the lowest states are too close to rank with confidence.", "The ground state leaves out spin–orbit coupling, which is strong on Rh, and can change or remove the moments, and with them the order and any gap."]}, "run_times": {"this_property": ["r²SCAN single point with exchange couplings (12 atoms, 576 k-points, spin-polarised): 9.6 min on 8 vCPUs (Intel Xeon).", "UppASD, classical Heisenberg Monte Carlo temperature scan with the model's ground state (2 spins and 672 couplings per cell, supercells of some thousands of spins): 9.1 min on 2 vCPUs (AMD EPYC).", "Together these used 95 vCPU-minutes."]}}